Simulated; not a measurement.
{"formula": "LiZnSb", "space_group": "P6_3mc", "property": "elastic stiffness", "method": {"name": "r²SCAN, from the stresses under strains of about 1% with the atoms relaxed, at 0 K", "program": "dft", "known_error": "In our tests of r²SCAN on semiconductors and insulators without moments, the bulk modulus was typically 6% from the measured one (167 crystals), and the shear modulus 4%, mostly too high (57)."}, "notes": ["The constants are the independent ones, in Voigt's notation, with x along a and y in the plane of a and b.", "The first three moduli are a polycrystal's, as Hill's means of Reuss's and Voigt's bounds, and they give the sound speeds and the Debye temperature. The hydrostatic bulk modulus is a single crystal's, in the limit of zero pressure. The minimum conductivity is Cahill's estimate of what vibrations alone would carry in the same solid fully disordered, at high temperature, and isn't the crystal's.", "An elastically stable crystal can still have unstable vibrations.", "The values leave out spin–orbit coupling.", "The remaining notes are on the crystal's structure and ground state.", "With spin–orbit coupling a gap in r²SCAN is usually too narrow, so it needn't be nearer the real one than the gap without."], "caution": "The crystal's structure or ground state is in some doubt; see the notes after the results.", "structure": {"cell": {"a": 4.42, "c": 7.171}, "sites": [["Li", "2a", 0, 0, 0], ["Zn", "2b", "1/3", "2/3", 0.167], ["Sb", "2b", "1/3", "2/3", 0.7844]], "relaxed_in": "r²SCAN", "starting_structure": "a calculated one from the Materials Project"}, "values": {"bulk_modulus_GPa": 51.3, "shear_modulus_GPa": 31.5, "young_modulus_GPa": 78.5, "poisson_ratio": 0.25, "elastically_stable": true, "elastic_constants_GPa": {"C11": 99.9, "C12": 42.8, "C13": 18.0, "C33": 106, "C44": 28.3}, "density_g_per_cm3": 5.31, "hydrostatic_bulk_modulus_GPa": 51.2, "bulk_modulus_bounds_GPa": [51.2, 51.5], "shear_modulus_bounds_GPa": [30.8, 32.2], "universal_anisotropy_index": 0.22, "bulk_over_shear_modulus": 1.63, "young_moduli_along_x_y_z_GPa": [80.5, 80.5, 101], "linear_compressibilities_along_x_y_z_per_TPa": [6.08, 6.08, 7.38], "longitudinal_sound_speed_km_per_s": 4.19, "transverse_sound_speed_km_per_s": 2.44, "mean_sound_speed_km_per_s": 2.7, "debye_temperature_K": 295, "minimum_lattice_thermal_conductivity_W_per_m_K": 0.68}, "measured": ["Measured: density 5.222 g/cm³ (GaGeLi type)."], "ground_state": {"method": "r²SCAN", "program": "dft", "energy_above_hull_meV_per_atom": 0, "magnetic_order": "none"}, "notes_on_the_results": {"notes": ["The remaining notes are on the crystal's structure and ground state.", "Without spin–orbit coupling, a narrow gap in r²SCAN of a compound of Sb, Te, Hg or Tl can be too wide as well as too narrow."]}, "run_times": {"this_property": ["r²SCAN relaxation in a fixed cell for the elastic constants, 5 runs (6 atoms, 600 k-points): from 14 s (2 steps) to 65 s (4 steps) on 4 vCPUs, summing to 2.7 min."]}}